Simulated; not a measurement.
{"formula": "K2NaRhH6", "space_group": "P-3m1", "property": "band gap", "method": {"name": "HSE06, without phonons or spin–orbit coupling, but for the values that name the coupling", "program": "dft", "known_error": "In our tests on 13 compounds of Ru, Rh or Os without moments, to which it gave under 2.3 eV, HSE06's gap was always wider than the measured one, by 0.35 eV on average."}, "notes": ["If this gap lies between the filled and the empty d levels of Rh, excitations within that shell can absorb light far below it.", "The change that spin–orbit coupling makes to the gap is from HSE06 made self-consistent with it."], "values": {"band_gap_eV": 4.46, "gap_type": "indirect, but nearly direct", "valence_top_at": "Γ", "conduction_bottom_at": "L", "least_direct_gap_eV": 4.47, "least_direct_gap_at": "L", "band_gap_with_spin_orbit_eV": 4.33, "valence_top_with_spin_orbit_at": "A", "least_direct_gap_with_spin_orbit_eV": 4.36}, "structure": {"cell": {"a": 5.821, "c": 5.624}, "sites": [["K", "2d", "1/3", "2/3", 0.345], ["Na", "1a", 0, 0, 0], ["Rh", "1b", 0, 0, 0.5], ["H", "6i", 0.1357, 0.8643, 0.6709]], "relaxed_in": "r²SCAN", "starting_structure": "a calculated one from the Alexandria database"}, "ground_state": {"method": "r²SCAN", "program": "dft", "energy_above_hull_meV_per_atom": 1, "band_gap_eV": 3.3, "magnetic_order": "none"}, "run_times": {"this_property": ["HSE06 single point (10 atoms, 48 k-points): 7 s on 16 vCPUs (Intel Xeon).", "r²SCAN+SOC single point with band energies (10 atoms, 48 k-points, with a search for the band edges over many further k-points): 6 s on 16 vCPUs (Intel Xeon).", "HSE06+SOC single point (10 atoms, 48 k-points): 37 s on 16 vCPUs (Intel Xeon).", "Together these used 13 vCPU-minutes."]}}